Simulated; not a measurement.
{"formula": "Na3MgIn3I8", "space_group": "R-3m", "property": "Bader charges", "method": {"name": "r²SCAN+rVV10, with Bader's analysis of the density", "program": "our DFT code", "known_error": "In our tests on over 100 crystals, our DFT code's and VASP's mean charges of an element differed by 0.01 e in the median, and by about 0.3 e at most, in perchlorates, where our DFT code's match a calculation with all the electrons."}, "notes": ["A Bader charge is not an oxidation state: in a salt it's usually smaller, and in an alloy it also counts how the atoms share the space.", "Our own script averages the atoms' charges, and gives any maximum of the density on a bond between two like atoms of a non-metal or metalloid to those atoms.", "The values leave out spin–orbit coupling.", "The remaining notes are on the crystal's structure and ground state.", "The gap of a halide in r²SCAN+rVV10 is typically 25 to 35% too narrow, by our tests."], "structure": {"cell": {"a": 9.069, "c": 24.196}, "sites": [["Na", "9d", 0.5, 0, 0.5], ["Mg", "3b", 0, 0, 0.5], ["In", "9e", 0.5, 0, 0], ["I", "6c", 0, 0, 0.241], ["I", "18h", 0.1556, 0.8444, 0.5699]], "relaxed_in": "r²SCAN+rVV10", "starting_structure": "a calculated one from the Alexandria database"}, "values": {"mean_charges_e": {"Na": 0.86, "Mg": 1.68, "In": 0.64, "I": -0.78}, "mean_basin_volumes_Å3": {"Na": 10.2, "Mg": 6.8, "In": 32.6, "I": 52.1}}, "ground_state": {"method": "r²SCAN+rVV10", "program": "our DFT code", "energy_above_hull_meV_per_atom": 52, "magnetic_order": "none"}, "notes_on_the_results": {"notes": ["The basins leave out 4% of the cell, where the density is under 0.001 electrons per bohr³."]}, "run_times": {"this_property": ["Our DFT code, r²SCAN+rVV10 single point with Bader charges (15 atoms, 4×4×4 k-mesh): 47 s on 4 vCPUs (Intel Xeon)."]}}